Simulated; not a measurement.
{"material": "amorphous Ge₂₇Ag₂₀Ga₁₉Se₃₄", "nominal_atomic_percent": {"Ag": 20.0, "Ga": 19.0, "Ge": 27.0, "Se": 34.0}, "how_its_cells_were_made": "The learned potential PET-MAD-S 1.6 cooled 6 melts of about 100 atoms (starting temperature 900 to 1000 K) at 7 to 8 K/ps, under 1 GPa and with its pressure corrected to DFT's, to 45% of their starting temperature, and then to 300 K in a few ps. VASP, in r²SCAN+rVV10 without spin, then relaxed each glass's atoms and volume at 0 K. The melts were cooled under a load, which was chosen to bring six trial glasses near their measured densities. So fast a quench leaves more disorder than a real glass has, and the composition may really crystallise or unmix.", "cell": "Number 2 of 6. One cell's values scatter about the glass's.", "atoms_in_the_cell": {"Ag": 21, "Ga": 19, "Ge": 28, "Se": 35}, "structure": {"method": "A learned potential's quench, last relaxed in r²SCAN+rVV10 by our DFT code.", "cubic_cell_side_angstrom": 13.31, "positions_angstrom": {"Ag": [[2.76, 12.77, 13.26], [3.1, 10.68, 11.34], [11.37, 6.2, 8.89], [4.41, 8.57, 10.02], [3.13, 1.16, 3.36], [4.67, 4.25, 11.09], [7.11, 12.65, 3.65], [9.88, 7.77, 6.93], [12.78, 12.84, 11.12], [8.55, 9.72, 11.75], [7.38, 6.58, 6.74], [8.65, 6.61, 9.22], [1.57, 10.27, 0.33], [10.04, 4.4, 10.68], [4.87, 12.26, 7.49], [5.12, 0.53, 5.22], [7.76, 0.37, 0.25], [5.15, 2.41, 13.09], [10.69, 11.02, 10.68], [9.41, 4.22, 7.95], [5.85, 5.83, 9.02]], "Ga": [[2.8, 11.92, 9.05], [7.75, 9.1, 7.57], [7.16, 0.07, 6.8], [4.2, 3.59, 3.76], [12.51, 1.37, 1.59], [11.44, 9.49, 3.93], [5.01, 3.36, 6.09], [7.09, 11.03, 0.13], [3.47, 8.48, 12.65], [11.59, 10.64, 6.1], [6.11, 9.52, 4.62], [4.9, 12.46, 10.8], [9.0, 6.51, 2.95], [1.9, 5.54, 1.65], [11.33, 0.94, 8.2], [12.05, 4.4, 2.31], [5.25, 6.3, 2.61], [0.73, 6.7, 11.26], [0.58, 7.64, 7.26]], "Ge": [[8.41, 0.71, 10.82], [7.38, 11.73, 10.63], [4.19, 1.58, 7.62], [3.1, 5.04, 9.11], [8.54, 5.86, 0.58], [9.72, 12.44, 1.22], [8.12, 11.5, 8.19], [11.61, 11.66, 13.14], [4.38, 10.51, 3.15], [8.46, 1.85, 5.56], [9.65, 10.5, 2.62], [7.46, 2.65, 12.1], [4.88, 11.81, 1.04], [3.23, 12.18, 4.51], [0.84, 4.13, 8.56], [12.65, 8.69, 11.4], [0.65, 9.67, 3.63], [8.93, 3.34, 0.66], [0.32, 12.68, 0.86], [0.45, 1.72, 8.23], [4.23, 1.62, 10.13], [0.94, 12.12, 3.36], [1.92, 11.52, 6.56], [8.96, 2.35, 3.04], [2.33, 3.16, 1.94], [6.29, 6.07, 12.54], [10.32, 8.11, 10.66], [7.53, 4.05, 9.91]], "Se": [[1.88, 9.07, 5.73], [8.3, 10.75, 4.76], [0.63, 10.48, 10.33], [6.79, 7.82, 10.76], [7.37, 3.96, 5.97], [2.58, 2.08, 13.15], [7.24, 1.72, 8.94], [0.27, 2.74, 3.31], [13.14, 12.53, 5.63], [12.98, 4.61, 10.63], [11.39, 3.14, 0.27], [5.95, 4.07, 2.07], [10.17, 4.33, 3.82], [5.44, 7.87, 0.76], [2.15, 7.35, 9.23], [13.07, 5.42, 6.78], [8.38, 9.15, 1.15], [10.68, 0.54, 3.02], [2.65, 6.14, 12.67], [10.79, 1.39, 10.53], [13.08, 6.46, 1.96], [10.71, 2.42, 6.43], [6.86, 7.17, 4.2], [5.37, 9.62, 7.04], [10.57, 11.91, 8.08], [10.45, 6.38, 12.53], [3.18, 5.97, 3.74], [10.7, 7.32, 4.48], [12.04, 8.99, 7.9], [4.2, 5.53, 6.97], [2.04, 1.55, 6.46], [2.63, 8.95, 2.35], [1.69, 0.73, 10.09], [5.74, 0.65, 2.01], [12.32, 9.38, 0.41]]}}, "density": {"method": "The volume that VASP's r²SCAN+rVV10 gave after the learned potential's quench.", "known_error": "It was about 4% under the measured density in 32 chalcogenide glasses and films.", "g_per_cm3": 5.91}, "thermal_conductivity": {"method": "Calculated by the harmonic theory of Allen and Feldman, in r²SCAN+rVV10 without spin, by our plane-wave PAW DFT code. That relaxed the cell's atoms again at its volume, to 0.003 eV/Å, and found its force constants by perturbation theory, at 420 eV and Γ. They were interpolated to 4×4×4 wavevectors. The long-ranged forces of the Born charges are left out in this cell, where the filled and empty levels at that k-point, which may be a defect's, lie within 0.5 eV, and the levels there are smeared by 0.05 eV. A mode's diffusivity sums its couplings to the others by the heat flux, and we gave that sum's delta function a Gaussian's standard deviation of 0.4 meV, which is four spacings of the lower half of the modes. The modes have Bose–Einstein statistics, and the structure is frozen at every temperature. Anharmonicity, the long free paths of sound waves, any electrons' heat and a film's interfaces are left out.", "known_error": "It usually reads low, and it failed its check on changes. For about 35 chalcogenide glasses and films at room temperature, it gave a median of about 0.75 of the measured value, and 0.6 to 1.15 for eight in ten. Most bulk selenides read about 0.7, as did Ge₂Sb₂Te₅, the best-measured film, while one laboratory's films and two Te-rich glasses mostly read high. It followed the changes among bulk Ge–Ga–Se glasses, but among like tellurides it did worse than assuming none. Other temperatures are unchecked, and many such glasses soften or crystallise below 600 K.", "at_300_k_w_per_m_k": 0.243, "along_x_y_and_z_at_300_k_w_per_m_k": [0.262, 0.241, 0.225], "by_temperature_w_per_m_k": {"100 K": 0.212, "150 K": 0.23, "200 K": 0.237, "250 K": 0.241, "300 K": 0.243, "400 K": 0.245, "500 K": 0.245, "600 K": 0.246}}, "run_times": ["r²SCAN+rVV10 relaxation, perturbation theory and Allen–Feldman sums in our DFT code (103 atoms): 3,396 s on 16 vCPUs (AMD EPYC)."]}